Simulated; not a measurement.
{"formula": "ThH2I2", "space_group": "R-3m", "property": "effective masses", "method": {"name": "r²SCAN+rVV10 without spin–orbit coupling or phonons, as the bare bands' conductivity masses, averaged over each edge's carriers at 300 K", "program": "The DFT code and BoltzTraP2 26.3.1", "known_error": "We have no test on the bands of thorium, whose masses depend strongly on the functional."}, "notes": ["A carrier's mass is the harmonic mean over directions.", "The distance to the next band is the least at one k-point, among the states within 0.1 eV of the edge.", "Spin–orbit coupling splits a degenerate valence top, and can make the holes' density-of-states mass lighter.", "In reality an actinide's 5f bands are much changed by spin–orbit coupling and by correlation, which are left out, so the figures for any edge that is made of them are only a rough guide.", "Coordinates of k are in the reciprocal axes of the conventional cell.", "The remaining notes are on the crystal's structure and ground state.", "The gap in r²SCAN+rVV10 is typically 20 to 30% too narrow, by our tests.", "With spin–orbit coupling a gap in r²SCAN+rVV10 is usually too narrow, so it needn't be nearer the real one than the gap without."], "values": {"electron_mass_mₑ": 2.7, "electron_masses_by_direction_mₑ": {"in the ab plane": 1.8, "along c": 34}, "electron_density_of_states_mass_mₑ": 5.2, "effective_density_of_conduction_states_at_300_K_per_cm3": 3e+20, "conduction_bottom_at": "zone-boundary point k = (0, 0, 1.5)", "distance_to_the_next_conduction_band_eV": 0.0, "hole_mass_mₑ": 1.1, "hole_masses_by_direction_mₑ": {"in the ab plane": 0.78, "along c": 5.3}, "hole_density_of_states_mass_mₑ": 2.1, "effective_density_of_valence_states_at_300_K_per_cm3": 7.4e+19, "valence_top_at": "zone-boundary point k = (0, 0, 1.5)", "distance_to_the_next_valence_band_eV": 0.0}, "structure": {"cell": {"a": 3.957, "c": 26.714}, "sites": [["Th", "3a", 0, 0, 0], ["H", "6c", 0, 0, 0.3179], ["I", "6c", 0, 0, 0.4235]], "relaxed_in": "r²SCAN+rVV10", "starting_structure": "a calculated one from the Alexandria database"}, "ground_state": {"method": "r²SCAN+rVV10", "program": "dft", "energy_above_hull_meV_per_atom": 14, "magnetic_order": "none"}, "notes_on_the_results": {"notes": ["Two bands meet at the conduction bottom, to within 5 meV.", "Two bands meet at the valence top, to within 5 meV.", "The remaining notes are on the crystal's structure and ground state.", "The crystal lies 14 meV per atom above another structure of this formula, one from our own calculations in space group P-3m1."]}, "run_times": {"this_property": ["r²SCAN+rVV10 single point with band energies, 4 runs (5 atoms, 100 k-points): from 8 s (bands at 60 k-points) to 14 s (bands at 231 k-points) on 4 vCPUs (AMD EPYC), summing to 48 s.", "r²SCAN+rVV10 single point with band energies, 2 runs (5 atoms, 100 k-points, bands at 320 k-points): 5 to 7 s each on 16 vCPUs (AMD EPYC).", "BoltzTraP2, band interpolation and Boltzmann transport (5 atoms, 6 bands, 655 irreducible k-points): 47 s on 4 vCPUs (Intel Xeon).", "Together these used 9.5 vCPU-minutes."]}}